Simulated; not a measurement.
{"formula": "ScPtCu2", "space_group": "Pmmn", "property": "electric field gradients and quadrupole couplings", "method": {"name": "r²SCAN", "program": "dft", "known_error": "These runs use's own PAW data, which differ from the ground state's."}, "notes": ["The gradients are for atoms at rest. Vzz is the tensor's principal value of largest size. A coupling is the size of eQVzz/h, for the isotope's tabulated quadrupole moment Q (Stone, IAEA, INDC(NDS)-0833, 2021).", "Spin–orbit coupling is left out, which can move the gradients at and beside Pt. In our tests it moved some heavy elements' by next to nothing, and Bi's in Bi₂Se₃ by over half.", "We haven't compared a gradient at Pt with measurement, so the known error doesn't cover it."], "caution": "Some of these results are doubtful; see the notes after them.", "values": {"sites": {"Sc": {"Vzz_1e21_V_per_m2": -1.35, "asymmetry": 0.39, "isotope": "45Sc", "quadrupole_coupling_size_MHz": 7.17, "highest_NQR_line_MHz": 1.51}, "Pt": {"Vzz_1e21_V_per_m2": 32.7, "asymmetry": 0.11, "Vzz_axis": "along b (towards a neighbouring Sc)"}, "Cu": {"Vzz_1e21_V_per_m2": 1.78, "asymmetry": 0.31, "isotope": "63Cu", "quadrupole_coupling_size_MHz": 9.47, "highest_NQR_line_MHz": 4.81}}}, "structure": {"origin_choice": 2, "cell": {"a": 4.513, "b": 5.318, "c": 4.858}, "sites": [["Sc", "2a", 0.25, 0.25, 0.1414], ["Pt", "2b", 0.25, 0.75, 0.1854], ["Cu", "4e", 0.25, 0.5026, 0.6501]], "relaxed_in": "r²SCAN", "starting_structure": "a calculated one from the Open Quantum Materials Database"}, "ground_state": {"method": "r²SCAN", "program": "dft", "energy_above_hull_meV_per_atom": 47, "magnetic_order": "none"}, "notes_on_the_results": {"notes": ["By Löwdin's projections in the DFT code, Pt's d orbitals hold 9.12 electrons, and dxy + dx²−y² − (dxz + dyz)/2 − dz² is +0.03, with z along the axis of Vzz. These counts move charge from anions to cations, so they compare only between sites with like neighbours, and to about 0.03 electron. A positive imbalance makes Vzz more positive, but uneven p orbitals, which aren't counted, often outweigh it.", "The gradient at Pt is what is left of large parts that cancel.", "At Sc and Cu, a coarser mesh of k-points may change the gradient by up to a quarter, or by 0.04 × 10²¹ V/m² where it is small.", "The remaining notes are on the crystal's structure and ground state.", "Another structure of this formula, one from Alexandria in space group I4/mmm, lies 7 meV per atom below the crystal."]}, "run_times": {"this_property": ["r²SCAN single point with electric field gradients (8 atoms, 3,432 k-points): 3.5 min on 4 vCPUs (Intel Xeon).", "r²SCAN single point with electric field gradients on a coarser k-mesh as a check (8 atoms, 1,620 k-points): 71 s on 4 vCPUs (Intel Xeon).", "r²SCAN single point (8 atoms, 784 k-points): 39 s on 4 vCPUs (AMD EPYC).", "Together these used 21 vCPU-minutes."]}}